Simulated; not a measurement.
{"formula": "ZnAl2VO6", "space_group": "C2/c", "property": "magnetic ground state among collinear orders", "method": {"name": "r²SCAN+U (U = 1 eV on V)", "program": "dft", "known_error": "On oxides and halides with a U in our tests, it told rightly whether a magnet has a net moment or is an antiferromagnet in 158 of 184, missed measured ordered moments by 0.3 μB on average, and gave an order to 10 of 11 that really have none. Its competing phases and elements may have used any of our builds. Put on one zero, their energies agreed within 0.13 meV per atom in nine of ten, but about one magnetic run in fifty ended in another state."}, "notes": ["The moments are spins alone, and a site's is that within a sphere whose radius is about 0.4 of its atom's shortest bond.", "A U can give moments to a compound with one d electron that really has none, as it does the metal SrVO₃, and VO₂, whose ions really pair."], "caution": "Some of these results are doubtful; see the notes after them.", "structure": {"cell": {"a": 10.142, "b": 8.097, "c": 5.672, "beta": 111.24}, "sites": [["Zn", "4e", 0, 0.2041, 0.25], ["Al", "8f", 0.2163, 0.0885, 0.7506], ["V", "4e", 0, 0.5977, 0.25], ["O", "8f", 0.0957, 0.3951, 0.1408], ["O", "8f", 0.1431, 0.2877, 0.7383], ["O", "8f", 0.1484, 0.0404, 0.4272]], "relaxed_in": "r²SCAN+U (U = 1 eV on V)", "starting_structure": "a calculated one from the Alexandria database"}, "values": {"magnetic_order": "ferromagnetic", "kind_of_order_is_decided_in_this_method": true, "net_moment_μB_per_formula_unit": 1.0, "magnetisation_T": 0.11, "site_moments_μB": {"V": 0.75}, "list_of_orders": [{"order": "parallel spins", "energy_meV_per_magnetic_atom": 0}, {"order": "spins opposed in none of the V–V pairs at 3.25 Å and half at 5.42 Å", "energy_meV_per_magnetic_atom": 0.6}, {"order": "spins opposed in none of the V–V pairs at 3.25 Å and all at 5.42 Å", "energy_meV_per_magnetic_atom": 0.9}, {"order": "spins opposed in 1/4 of the V–V pairs at 3.25 Å and 1/4 at 5.42 Å", "energy_meV_per_magnetic_atom": 1.1}, {"order": "spins opposed in all of the V–V pairs at 3.25 Å and none at 5.42 Å", "energy_meV_per_magnetic_atom": 4.0}]}, "ground_state": {"method": "r²SCAN+U", "program": "dft", "energy_above_hull_meV_per_atom": 104}, "notes_on_the_results": {"notes": ["By their coarse meshes of k-points, the list's energies can be several meV off.", "This is the lowest state found from 12 collinear starts. The list's distances and energies, per V, are from rougher runs with fewer k-points, on the structure relaxed from parallel spins. With the full k-points, and relaxed only where that promised a gain, the best other state lies 0.6 meV per V higher. The list leaves out further states, from +1.7 up.", "The electrons with a U may settle in several states, and this is the lowest that a search found in this cell."]}}